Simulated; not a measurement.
{"formula": "CuPd4Se8", "space_group": "F-43m", "property": "optical response and colour of a metal", "method": {"name": "r²SCAN", "program": "dft", "known_error": "In our tests on 21 metals, its reflectance near 633 nm missed the measured one by 4 percentage points in the median, but by 19 to 28 in copper, TiN and AuAl₂, and in an earlier test by 38 in VN."}, "notes": ["The spectrum is that of independent particles, without local fields or spin–orbit coupling. The free electrons' damping isn't calculated, but taken as 0.1 eV. The transitions between bands are smeared by 0.1 eV, and their lifetimes, which would smooth peaks and dips, are left out.", "A reflectance is a flat surface's at normal incidence, and the colour is that of its mirror reflection in daylight. They and ε are means over polarisations. The film is free-standing and has that mean ε, and the sunlight is AM1.5G. The sphere is far smaller than the wavelength, and a value for a range is a mean over photon energy. The dip is the lowest clear local minimum from 390 to 750 nm, and its place is only rough.", "The lowest plasmon is taken as the first energy at which ε₁ rises through zero with an ε₂ under 2, or under 5 if that zero is sharp. The strongest peak of energy loss can lie far higher. Over 8 eV ε₁ often grazes zero, so the plasmon can be many eV wide, and another zero could have counted. Its energy hasn't been tested against measurement."], "structure": {"cell": {"a": 10.414}, "sites": [["Cu", "4a", 0, 0, 0], ["Pd", "16e", 0.3774, 0.3774, 0.3774], ["Se", "16e", 0.1332, 0.1332, 0.1332], ["Se", "16e", 0.6171, 0.6171, 0.6171]], "relaxed_in": "r²SCAN", "starting_structure": "a guess, made by putting other elements into a known structure and scaling its cell"}, "values": {"unscreened_plasma_energy_of_free_electrons_eV": 2.59, "lowest_plasmon_eV": 18.74, "interband_onset_eV": null, "reflectance_percent": {"450 nm": 53, "550 nm": 56, "633 nm": 54, "650 nm": 54}, "permittivity_at_633_nm": {"ε1": 3.0, "ε2": 23}, "dip_in_reflectance": {"wavelength_nm": 460, "reflectance_percent": 53}, "interband_ε2": {"0.5 eV": 5.6, "0.75 eV": 8.2, "1 eV": 21, "1.25 eV": 22, "1.5 eV": 25, "2 eV": 22, "3 eV": 11, "5 eV": 3.6}, "colour_CIELAB": {"L*": 79, "a*": -3, "b*": 1, "C*": 3}, "sunlight_absorbed_by_an_opaque_piece_percent": 48, "daylight_through_a_10_nm_film_percent": 21, "absorption_of_a_small_sphere_in_water_um2_per_um3": {"400 to 700 nm": 17, "700 to 1350 nm": 4.2}, "mean_interband_ε2_from_800_to_2500_nm": 17}, "ground_state": {"method": "r²SCAN", "program": "dft", "energy_above_hull_meV_per_atom": 18, "magnetic_order": "none"}, "notes_on_the_results": {"notes": ["The mean ε₁ first rises through zero at 0.55 eV, but with an ε₂ of 9.6 that is too damped to count as a plasmon. The lowest zero that is sharp, or has little loss, is the plasmon at 18.74 eV.", "Up to 8 eV, the mean ε₂ of the transitions between bands has local peaks of 25 at 1.6 eV, 5.6 at 4.3 eV and 5.1 at 6.5 eV. It is already over 1 at 0.3 eV, the lowest energy that is looked at, so no onset is given. A clear window, in which it stays under 1 just above the plasmon, is looked for only where the plasmon lies under 5 eV.", "Between 0.5 and 5 eV, a small sphere of it in water absorbs with its most prominent peak at 3.76 eV, where its cross-section for each volume is 85 μm² per μm³ and ε is −1.7 + 3.9i. The sphere's plasmon needs ε₁ near −3.5 and a small ε₂."]}, "run_times": {"this_property": ["r²SCAN single point with independent-particle optics (13 atoms, 6×6×6 k-mesh, 213 bands, k·p interpolation between the k-points): 65 s on 4 vCPUs (AMD EPYC)."]}}